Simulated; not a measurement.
{"formula": "CdCr2Se4", "space_group": "Fd-3m", "property": "phonon spectrum", "method": {"name": "harmonic phonons by finite displacements in r²SCAN", "program": "The DFT code for the forces and phonopy 4.13 for the interpolation, with our own scripts for the force constants and sums", "known_error": "In our tests of r²SCAN on magnetic insulators, mostly with a U, the highest optical frequency at Γ, without any longitudinal shift, was typically 1% from the measured one and at worst 35% (17 crystals), and the entropy, which lacks the spins' part, up to 22% too low (4)."}, "notes": ["The force constants are from frozen waves at 3 distinct wavevectors, on a superlattice that is at least 15 Å across.", "The LO–TO splitting is from Born charges and ε∞ found by perturbation theory with PBEsol+U, on the crystal as relaxed in PBEsol+U, with a U of 2.8 eV on Cr, so the longitudinal modes and the highest frequency are less sure than the rest.", "The sums over the modes are given whether or not the crystal survives to each temperature, and leave out anharmonicity, thermal expansion and the spins' part.", "An instability between the calculated wavevectors could be missed, as could a weak one to a uniform strain.", "The Debye temperature is that of a Debye spectrum with the same mean frequency, and can lie far from the usual one, which rests on the sound waves.", "The dispersion's lines are in the reciprocal axes of the conventional cell, and run from Γ up to the wave that doubles the primitive cell. A point with * is interpolated, which is least sure for the lowest branches, and can make a real mode imaginary. At ζ = 0 the longitudinal modes have their shift for that direction.", "The remaining notes are on the crystal's structure and ground state.", "r²SCAN can choose the wrong magnetic order, or give one to a crystal that really has none."], "caution": "The crystal's structure or ground state is in some doubt; see the notes after the results.", "structure": {"origin_choice": 2, "cell": {"a": 10.81}, "sites": [["Cd", "8a", 0.125, 0.125, 0.125], ["Cr", "16d", 0.5, 0.5, 0.5], ["Se", "32e", 0.2646, 0.2646, 0.2646]], "relaxed_in": "r²SCAN", "starting_structure": "a measured one from the Crystallography Open Database"}, "values": {"has_imaginary_modes": false, "highest_frequency_cm-1": 289, "optical_frequencies_at_gamma_cm-1": [80, 80, 80, 83, 83, 83, 90, 90, 90, 137, 137, 137, 146, 146, 148, 148, 164, 164, 164, 185, 185, 185, 212, 212, 212, 213, 227, 227, 231, 237, 237, 237, 256, 256, 256, 282, 282, 282, 289], "frequencies_at_zone_boundary_cm-1": {"L": [44, 44, 62, 62, 81, 84, 84, 84, 91, 118, 118, 118, 120, 121, 121, 146, 149, 149, 149, 149, 162, 162, 181, 194, 194, 201, 204, 204, 225, 231, 231, 231, 233, 246, 246, 253, 253, 264, 264, 266, 282, 289], "X": [59, 59, 63, 63, 86, 86, 90, 90, 114, 114, 114, 114, 115, 115, 127, 127, 149, 149, 150, 150, 162, 162, 188, 188, 198, 198, 199, 199, 230, 230, 230, 230, 242, 242, 255, 255, 255, 255, 268, 268, 270, 270]}, "dispersion_cm-1": {"(ζ, 0, 0)": {"ζ = 0": [0, 0, 0, 80, 80, 82, 83, 83, 83, 90, 90, 90, 137, 137, 137, 146, 146, 148, 148, 164, 164, 164, 185, 185, 187, 212, 212, 212, 213, 227, 227, 231, 237, 237, 237, 256, 256, 266, 282, 282, 283, 289], "ζ = 1/2*": [38, 38, 63, 72, 72, 83, 86, 86, 88, 98, 98, 98, 130, 137, 137, 140, 148, 149, 150, 160, 161, 161, 182, 190, 190, 201, 208, 208, 224, 227, 232, 232, 235, 239, 239, 256, 256, 268, 276, 276, 276, 280], "ζ = 1": [59, 59, 63, 63, 86, 86, 90, 90, 114, 114, 114, 114, 115, 115, 127, 127, 149, 149, 150, 150, 162, 162, 188, 188, 198, 198, 199, 199, 230, 230, 230, 230, 242, 242, 255, 255, 255, 255, 268, 268, 270, 270]}, "(ζ, ζ, 0)": {"ζ = 0": [0, 0, 0, 80, 80, 82, 83, 83, 83, 90, 90, 90, 137, 137, 137, 146, 146, 148, 148, 164, 164, 164, 185, 185, 187, 212, 212, 212, 213, 227, 227, 231, 237, 237, 237, 256, 256, 266, 282, 282, 283, 289], "ζ = 1/2*": [41, 54, 64, 70, 83, 83, 84, 88, 91, 97, 101, 118, 118, 137, 138, 143, 144, 148, 150, 150, 156, 164, 185, 189, 193, 201, 204, 204, 226, 231, 231, 231, 232, 243, 247, 252, 257, 263, 268, 272, 277, 282], "ζ = 1": [59, 59, 63, 63, 86, 86, 90, 90, 114, 114, 114, 114, 115, 115, 127, 127, 149, 149, 150, 150, 162, 162, 188, 188, 198, 198, 199, 199, 230, 230, 230, 230, 242, 242, 255, 255, 255, 255, 268, 268, 270, 270]}, "(ζ, ζ, ζ)": {"ζ = 0": [0, 0, 0, 80, 80, 82, 83, 83, 83, 90, 90, 90, 137, 137, 137, 146, 146, 148, 148, 164, 164, 164, 185, 185, 187, 212, 212, 212, 213, 227, 227, 231, 237, 237, 237, 256, 256, 266, 282, 282, 283, 289], "ζ = 1/4*": [27, 27, 61, 73, 73, 83, 83, 85, 85, 89, 101, 101, 133, 133, 142, 146, 146, 149, 149, 153, 164, 164, 183, 189, 189, 203, 209, 209, 222, 228, 228, 232, 234, 239, 239, 255, 255, 269, 274, 274, 282, 287], "ζ = 1/2": [44, 44, 62, 62, 81, 84, 84, 84, 91, 118, 118, 118, 120, 121, 121, 146, 149, 149, 149, 149, 162, 162, 181, 194, 194, 201, 204, 204, 225, 231, 231, 231, 233, 246, 246, 253, 253, 264, 264, 266, 282, 289]}}, "density_of_states": {"bin_width_cm-1": 20, "percent_of_modes": [0, 1, 3, 6, 13, 6, 8, 12, 3, 9, 6, 12, 10, 9, 2]}, "mean_frequency_cm-1": 169, "mean_frequency_by_element_cm-1": {"Cd": 106, "Cr": 222, "Se": 159}, "debye_temperature_of_the_mean_frequency_K": 325, "widest_gap_cm-1": 16, "branch_groups": [{"branches": 22, "range_cm-1": [0, 165], "kinetic_energy_percent": {"Se": 68, "Cd": 22, "Cr": 10}}, {"branches": 20, "range_cm-1": [181, 289], "kinetic_energy_percent": {"Cr": 49, "Se": 46}}], "zero_point_energy_meV_per_atom": 31.5, "vibrational_free_energy_meV_per_atom": {"50 K": 31, "100 K": 27, "200 K": 8, "298 K": -22, "600 K": -156, "1000 K": -393}, "vibrational_entropy_J_per_K_mol_atoms": {"50 K": 3.5, "100 K": 11.3, "200 K": 24.5, "298 K": 33.5, "600 K": 50.4, "1000 K": 63.0}, "isochoric_heat_capacity_J_per_K_mol_atoms": {"50 K": 7.0, "100 K": 15.5, "200 K": 21.8, "298 K": 23.4, "600 K": 24.5, "1000 K": 24.8}, "isochoric_specific_heat_at_298_K_J_per_g_K": 0.308, "mean_on_site_force_constant_N_per_m": {"Cd": 93, "Cr": 164, "Se": 133}, "rms_displacement_along_one_axis_at_298_K_Å": {"Cd": 0.103, "Cr": 0.085, "Se": 0.089}, "rms_displacement_along_one_axis_at_0_K_Å": {"Cd": 0.042, "Cr": 0.042, "Se": 0.041}}, "measured": ["The measured highest infrared-active phonon that isn't an LO mode is 288 cm⁻¹, by infrared spectroscopy (quoted by Kushwaha and Kushwaha, Indian Journal of Physics, 2007).", "A measured frequency includes anharmonicity, which a harmonic one leaves out, and a mode that the measurement doesn't see can lie higher.", "Measured: Debye temperature 360 K (spinel, 90 K).", "Measured: Debye temperature 237 K (polycrystal, calorimetric, low-temperature heat capacity)."], "ground_state": {"method": "r²SCAN", "program": "dft", "energy_above_hull_meV_per_atom": 0, "magnetic_order": "ferromagnetic"}, "notes_on_the_results": {"notes": ["The optical frequencies at Γ are without the shift of the longitudinal modes, which takes none above the highest.", "The zone's boundary is listed only where a wave doubles the cell. The softest mode there has 60% of its kinetic energy on Se, 21% on Cd and 19% on Cr, and moves the atoms mostly across the wavevector.", "The forces are those of its calculated ferromagnetic order at 0 K.", "The remaining notes are on the crystal's structure and ground state.", "Without a U, the gap in r²SCAN of a compound with moments on an open d shell can be several times too narrow."]}, "run_times": {"this_property": ["r²SCAN single point (14 atoms, 6×6×6 k-mesh, spin-polarised): 20 s on 4 vCPUs (AMD EPYC).", "r²SCAN single point, 14 runs (spin-polarised): from 74 s (14 atoms, 6×6×6 k-mesh) to 3.4 min (28 atoms, 108 k-points) on 16 vCPUs (AMD EPYC), summing to 34 min.", "PBEsol+U single point, 14 runs (14 atoms, spin-polarised): from 6 s (16 k-points, light settings) to 21 s (3×3×3 k-mesh) on 4 vCPUs (AMD EPYC), summing to 2.8 min.", "PBEsol+U search for the lowest filling of the orbitals, 2 runs (14 atoms, 2×2×2 k-mesh, spin-polarised, light settings): 7 s each on 4 vCPUs (AMD EPYC).", "PBEsol+U relaxation (14 atoms, 4×4×4 k-mesh, spin-polarised, 5 steps): 23 s on 4 vCPUs (AMD EPYC).", "PBEsol+U single point with band energies, 2 runs (14 atoms, 5×5×5 k-mesh, spin-polarised): 28 s (bands at 33 k-points) and 30 s (bands at 19 k-points) on 4 vCPUs (AMD EPYC).", "PBEsol+U DFPT permittivity and Born charges with their ground state (14 atoms, 5×5×5 k-mesh, further k-points of its own for the field's response, spin-polarised): 54 s on 16 vCPUs (AMD EPYC).", "phonopy, phonon spectrum and thermal properties from given force constants (14 atoms): 2 s on 4 vCPUs (AMD EPYC).", "phonopy, phonon density of states from given force constants (14 atoms): 2 s on 4 vCPUs (AMD EPYC).", "phonopy, phonon dispersion from given force constants (14 atoms): 2 s on 4 vCPUs (AMD EPYC).", "Together these used 9.8 vCPU-hours."]}}